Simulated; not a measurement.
{"formula": "Sr3Ga3SbSi2O14", "space_group": "P321", "property": "Seebeck coefficient against doping and temperature", "of": {"carriers": "electrons"}, "method": {"name": "Boltzmann equation at a constant relaxation time, on HSE06's bands with spin–orbit coupling, as our own script fitted them to its levels and r²SCAN's", "program": "The DFT code and BoltzTraP2 26.3.1"}, "notes": ["BoltzTraP2 interpolated the bands from 42 k-points that symmetry leaves distinct, and misses further points near the edges by about 4 meV.", "Each mass is that of one parabolic band with as many electrons and the same conductivity or Seebeck coefficient.", "The values without an axis are for grains of all orientations side by side.", "While one sign of carrier conducts, the coefficient depends on how the relaxation time changes with energy, and not on its length. The second set of values has scattering in proportion to the density of states, which in doped crystals missed measurements by more, nearly always falling short, and sometimes had the wrong sign.", "The highest power factor is sought among the dopings of 10¹⁷ to 10²¹ per cm³ that give the coefficient the carriers' own sign, and leave the Fermi level within 0.5 eV of the gap.", "Doping only moves the Fermi level in the static crystal's bands, which is crude at 10²¹ per cm³. Phonon drag and polarons are left out, and whether the crystal can be so doped or so heated isn't calculated.", "The remaining notes are on the crystal's structure and ground state.", "The gap in r²SCAN is typically 20 to 30% too narrow, by our tests."], "caution": "Some of these results are doubtful; see the notes after them.", "structure": {"cell": {"a": 8.286, "c": 5.091}, "sites": [["Sr", "3e", 0.4324, 0, 0], ["Ga", "3f", 0.7493, 0, 0.5], ["Sb", "1a", 0, 0, 0], ["Si", "2d", "1/3", "2/3", 0.4674], ["O", "2d", "1/3", "2/3", 0.7812], ["O", "6g", 0.094, 0.2223, 0.7711], ["O", "6g", 0.1681, 0.6952, 0.3348]], "relaxed_in": "r²SCAN", "starting_structure": "a calculated one from the Materials Cloud three-dimensional crystals database, as copied in the data set Massive Atomic Diversity"}, "values": {"net_doping_per_cm3": [1e+18, 1e+19, 1e+20, 1e+21], "seebeck_coefficient_microvolt_per_K": {"300 K": [-386, -197, -61, null], "600 K": [-476, -282, -112, null], "900 K": [-530, -334, -153, null]}, "seebeck_coefficient_with_scattering_by_density_of_states_microvolt_per_K": {"300 K": [-336, -154, -37, null], "600 K": [-426, -233, -74, null], "900 K": [-478, -282, -107, null]}, "seebeck_coefficient_by_axis_microvolt_per_K": {"a": {"300 K": [-386, -197, -60, null], "600 K": [-476, -281, -112, null], "900 K": [-529, -333, -151, null]}, "c": {"300 K": [-386, -197, -61, null], "600 K": [-478, -283, -114, null], "900 K": [-532, -336, -156, null]}}, "conductivity_over_relaxation_time_1e18_per_ohm_m_s": {"300 K": [0.063, 0.63, 5.9, null], "600 K": [0.061, 0.61, 5.8, null], "900 K": [0.059, 0.58, 5.6, null]}, "conductivity_over_relaxation_time_by_axis_1e18_per_ohm_m_s": {"a": {"300 K": [0.063, 0.62, 5.8, null], "600 K": [0.06, 0.6, 5.6, null], "900 K": [0.058, 0.57, 5.4, null]}, "c": {"300 K": [0.065, 0.64, 6.1, null], "600 K": [0.063, 0.62, 6.0, null], "900 K": [0.061, 0.6, 5.8, null]}}, "fermi_level_above_the_conduction_band_bottom_eV": {"300 K": [-0.05, 0.02, 0.17, null], "600 K": [-0.16, -0.03, 0.16, null], "900 K": [-0.29, -0.1, 0.13, null]}, "conductivity_mass_in_electron_masses": {"300 K": [0.44, 0.45, 0.48, null], "600 K": [0.46, 0.46, 0.49, null], "900 K": [0.48, 0.48, 0.51, null]}, "seebeck_mass_in_electron_masses": {"300 K": [0.43, 0.43, 0.44, null], "600 K": [0.44, 0.44, 0.45, null], "900 K": [0.44, 0.44, 0.45, null]}, "highest_power_factor_over_relaxation_time_1e10_W_per_m_K2_s": {"300 K": 2.7, "600 K": 7.4, "900 K": 13}, "doping_at_that_power_factor_per_cm3": {"300 K": 3e+19, "600 K": 7e+19, "900 K": 1e+20}, "seebeck_coefficient_at_that_power_factor_microvolt_per_K": {"300 K": -129, "600 K": -136, "900 K": -140}, "gap_of_these_bands_eV": 5.5}, "ground_state": {"method": "r²SCAN", "program": "dft", "energy_above_hull_meV_per_atom": 0, "magnetic_order": "none"}, "notes_on_the_results": {"notes": ["The bands are r²SCAN's, corrected by a fit to HSE06's own levels at 36 k-points. Near the edges the fit misses a point that is left out of it by about 2 meV, on average.", "The bands have a gap of 5.50 eV, against a gap of 4.39 eV in r²SCAN with spin–orbit coupling.", "Within 0.3 eV of their bottom, the conduction bands have minima at Γ (one valley).", "A null Seebeck coefficient at one doping is where the Fermi level would lie over 0.5 eV beyond the gap, which wasn't calculated."], "on_the_method": {"known_error": "In our only tests with gaps over 1 eV in r²SCAN, on three oxides and TiCoSb, whose gaps reach 2.2 eV, it fell short of all 14 measured coefficients, typically by a third."}}, "run_times": {"this_property": ["r²SCAN+SOC single point with band energies, 4 runs (23 atoms, 36 k-points): from 16 s (bands at 3 k-points) to 79 s (bands at 52 k-points) on 16 vCPUs (AMD EPYC), summing to 2.9 min.", "Gaussian-process model of a hybrid's correction to the bands, 3 runs: 1 to 3 s each on 4 vCPUs (AMD EPYC), summing to 6 s.", "HSE06+SOC single point with band energies, 3 runs (23 atoms, 16 k-points, light settings): from 2.5 min (bands at 9 k-points) to 3.9 min (bands at 12 k-points) on 32 vCPUs (AMD EPYC), summing to 9.7 min.", "BoltzTraP2, band interpolation and Boltzmann transport (23 atoms, 34 bands, 42 irreducible k-points): 15 s on 4 vCPUs (AMD EPYC).", "BoltzTraP2, band interpolation and search for valleys (23 atoms, 34 bands, 42 irreducible k-points): 5 s on 4 vCPUs (AMD EPYC).", "Together these used 6.0 vCPU-hours."]}}